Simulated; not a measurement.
{"fragment": "Co(PF2)(PF3)2", "formula": "CoP3F8", "face": "CoAl(110)", "about": "Part of a network of reactions for the thermal atomic layer deposition of CoAl on itself. The slab was cut from the crystal at rev-vdW-DF2's lattice (a = 2.839 Å), and is 6.2 Å thick, with its lowest 50% of atoms held and Al and Co outermost. It's the face that NiAl and RhAl have lowest in rev-vdW-DF2, and its surface energy is 5% above that of CoAl's own lowest, (210), at the middle of the film's range of chemical potentials. In rev-vdW-DF2's tests of this slab with Cl, CO and an adatom, a finer k-mesh than the energies' moved an energy of adsorption by up to 0.02 eV (0.8%), a wider cell (where the site was the same) by 0.006 eV (0.3%), and more held layers by 0.04 eV (1.9%), where the percentages are of those energies' mean size. The clean slab has no moment in rev-vdW-DF2, but r²SCAN+rVV10 has a magnetic state that is 41 meV an atom lower, which isn't used.", "method": "Plane-wave PAW DFT. rev-vdW-DF2 made the structures and vibrations, from starts that learned potentials proposed, and r²SCAN+rVV10, optB88-vdW and RPBE are single points on those structures. optB88-vdW is close kin to rev-vdW-DF2, so their agreement shows little, and RPBE has no dispersion, so it binds large fragments too weakly. A star marks what is adsorbed. Each fragment is alone in its cell on a clean face, where a film that grows is crowded and rough. Energies are electronic, with no zero-point energy unless they say so. The slab is Al56Co56, with its lowest 56 atoms held, in a cell of 1.60 nm² by 25 Å, with a dipole correction. Its k-mesh is 2×2 shifted for structures and 2×2 shifted for energies, which are extrapolated from a Gaussian smearing of 0.2 eV. Each energy had a search for lower electronic states. rev-vdW-DF2's also tested for a magnet, and the other methods have spin only where it found one. Free molecules and solids were relaxed in rev-vdW-DF2 too, in cells and meshes of their own, and each method has one cutoff for them and the slab. Atoms count as bonded within 1.22 times the sum of their covalent radii plus 0.1 Å, and hollows of different stacking aren't told apart. Wavenumbers are with the slab held still, so by the reduced mass the stretch of a bond to one of its atoms is too low, by up to about half where that atom is much the lighter.", "search": "The learned potential PET-MAD relaxed 112 starts, which were made by docking it at random sites. It then tried 96 changes to the lowest. Another learned potential relaxed 144 more starts. DFT relaxed 4 of the proposed structures.", "known_errors": ["Against 9 binding energies of H, O and small molecules on Ru, Rh and Ir, derived from measurements, the mean absolute error was 0.33 eV (29% of the mean size) in rev-vdW-DF2, 0.49 (43%) in r²SCAN+rVV10, 0.33 (29%) in optB88-vdW and 0.29 (25%) in RPBE. In rev-vdW-DF2, all of them were too strong. RPBE's error is mostly that of NH₃ and two alkanes, which it binds too weakly or not at all. In rev-vdW-DF2, 7 differences between them of over 0.2 eV (0.61 on average) were 25% off, and 100% had the right sign. So rev-vdW-DF2 missed our pass mark (0.2 eV and 25%, with differences under 50% off and 85% right in sign). Trends between faces are barely tested. No measured case had a halogen, a precursor or a large ligand, or was on Mo or a compound.", "In all 26 whole reactions that were checked against tabulated enthalpies (of metal halides, carbonyls and RuO₄), all four methods put the way from the gaseous precursor to the film too far uphill, by a mean 1.6 to 1.9 eV a molecule (47% to 57% of the mean size). Their spread doesn't show this error, and how it's shared among the steps is unknown.", "A random 75 early fragments were searched again, about three times as hard and from another seed. In rev-vdW-DF2 that found a state over 0.1 eV lower (3% of a mean formation energy) in 6 of them, by at most 0.8 eV. The larger ones among them had had about 50 to 65 starts on PET-MAD, where later ones have 112."], "first_starts_that_became_something_else_on_PET-MAD": {"Co(PF2)2(PF3)* + F*": 22, "Co(PF2)(PF)(PF3)* + 2 F*": 12, "Co(PF)(PF3)2* + F*": 5, "Co(PF2)P(PF3)* + 3 F*": 4, "others": 19}, "formation_energy_eV": {"reaction": "Co(solid) + 8 HF(g) + 3 PH3(g) → Co(PF2)(PF3)2* + 8.5 H2(g)", "rev-vdW-DF2": -7.54, "r²SCAN+rVV10": -8.14, "optB88-vdW": -7.91, "RPBE": -4.81, "range": "3.33 eV, 47% of their mean size (0.60 eV without RPBE)", "signs": "agree"}, "in_rev-vdW-DF2": {"bonded": "Co to 2 Al and 1 Co; P to 1 Al and 2 Co", "bonds_to_the_slab_Å": {"Co1–Al(s)": [2.36, 2.4], "Co1–Co(s)": [2.57], "P11–Co(s)": [2.16, 2.61], "P11–Al(s)": [2.66]}, "own_bonds_Å": {"Co1–P3": 2.07, "F2–P3": 1.59, "P3–F4": 1.59, "P3–F5": 1.58, "Co1–P7": 2.06, "F6–P7": 1.58, "P7–F8": 1.59, "P7–F9": 1.58, "Co1–P11": 2.17, "F10–P11": 1.63, "P11–F12": 1.65}, "bader_charge_e": -1.24, "bader_charges_e": {"Co1": -0.65, "F2": -0.82, "P3": 2.31, "F4": -0.8, "F5": -0.79, "F6": -0.79, "P7": 2.33, "F8": -0.81, "F9": -0.81, "F10": -0.8, "P11": 1.21, "F12": -0.81}, "work_function_eV": {"clean": 5.01, "with_it": 5.56}, "d_band_centre_of_the_bonded_atoms_when_clean_eV": -0.72, "largest_move_of_a_slab_atom_Å": 0.2, "wavenumbers_cm-1": "23 31 38 39 47 58 74 82 100 127 150 167 173 188 190 205 216 289 325 332 344 349 362 370 393 396 494 500 662 697 768 782 791 804 810 844", "poses_and_their_eV_above_it_on_the_structures_mesh": [["Co to 2 Al and 1 Co; P to 1 Al and 2 Co", 0.0], ["Co to 2 Al and 1 Co; P to 1 Co", 0.02]], "structure_Å": "Co1 0.00 0.00 1.75; F2 3.05 -0.35 2.74; P3 1.60 0.24 3.04; F4 2.07 1.68 3.51; F5 1.45 -0.40 4.48; F6 -1.44 0.42 4.49; P7 -1.47 0.79 2.95; F8 -3.01 0.45 2.73; F9 -1.64 2.36 3.14; F10 -1.59 -2.39 2.95; P11 -0.48 -2.11 1.78; F12 0.66 -3.01 2.56; Al(s) 1.16 1.15 -0.01; Al(s) -1.30 -0.48 -0.16; Co(s) 1.10 -1.35 -0.14; Co(s) -1.13 -2.95 -0.09"}, "doubts": ["Some of these results are doubtful; see the notes after them."], "notes_on_the_results": {"doubts": ["It had the program's warning on its electronic state: unconfirmed nonmagnetic state."]}, "run_times": ["a search for a fragment's poses with the learned potential PET-MAD (124 atoms): 1,135 s on 16 vCPUs (AMD EPYC).", "relaxations with a learned potential, and not DFT (124 atoms): 32 s on one shared H100.", "rev-vdW-DF2 relaxation of a slab, 5 runs (112 to 124 atoms): 90 to 637 s each on 16 vCPUs (AMD EPYC, Intel Xeon).", "rev-vdW-DF2 single point on a slab, with a search for lower electronic states, 4 runs (112 to 124 atoms): 39 to 4,769 s each on 16 vCPUs (AMD EPYC, Intel Xeon).", "r²SCAN+rVV10 single point on a slab, with a search for lower electronic states, 2 runs (112 to 124 atoms): 229 to 256 s each on 16 vCPUs (AMD EPYC, Intel Xeon).", "optB88-vdW single point on a slab, with a search for lower electronic states, 2 runs (112 to 124 atoms): 59 to 129 s each on 16 vCPUs (AMD EPYC, Intel Xeon).", "RPBE single point on a slab, with a search for lower electronic states, 2 runs (112 to 124 atoms): 37 to 38 s each on 16 vCPUs (AMD EPYC).", "rev-vdW-DF2 force constants of an adsorbate by finite differences in the DFT code, 2 runs (124 atoms): 1,197 to 1,776 s each on 16 vCPUs (AMD EPYC, Intel Xeon)."]}